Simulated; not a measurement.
{"formula": "TlU(PO4)2", "space_group": "P-3m1", "property": "relaxed structure and formation energy", "method": {"name": "r²SCAN+U (U = 1 eV on uranium)", "program": "dft", "known_error": "On oxides and halides of Ce and uranium in our tests, it missed measured formation enthalpies by 0.04 eV per atom on average."}, "notes": ["A learned potential took the relaxation's first steps, and DFT finished it. No distortion of lower symmetry was looked for, except any that an order of spins or orbitals brings, so the crystal may be unstable against one.", "The values with spin–orbit coupling rest on a further run, with no atom moved and the spins started along c. All the others leave it out.", "The hull is built from a list of measured and predicted phases of these elements, in the same method. Most of those were relaxed by a learned potential and then loosely by DFT, which in a few left the potential's cell as it was.", "The energies of the metals with a U, and of O₂, F₂ and Cl₂, each have a shift that is fitted to measured formation enthalpies.", "A label such as O1 counts that element's sites, in the structure's order.", "Our list of phases has no other structure of this formula, so none was compared.", "The moments on uranium are the spins alone, without the orbital moment, which opposes the spin and is usually as large or larger. The real moments on uranium, and their order, may be quite different, or they may vanish.", "Uranium has no stable isotope, so this crystal is radioactive.", "The formation energy isn't corrected for spin–orbit coupling.", "In our tests on UO₂, CeO₂ and CeF₃, the gap in r²SCAN+U was about 1 to 3 eV too narrow (against the measured gaps in Chen and Kaltsoyannis, J. Phys. Chem. C 126, 11426, 2022; Lukens et al., Chemical Science, 2023; and Itoh et al., Journal of Luminescence, 2009).", "With spin–orbit coupling a gap in r²SCAN+U is usually too narrow, so it needn't be nearer the real one than the gap without.", "r²SCAN+U can choose the wrong magnetic order, or give one to a crystal that really has none."], "caution": "Some of these results are doubtful; see the notes after them.", "values": {"formation_energy_eV_per_atom": -2.622, "energy_above_hull_meV_per_atom": 15, "band_gap_eV": 2.62, "gap_is_direct": true, "least_direct_gap_eV": 2.62, "density_g_per_cm3": 4.99, "volume_Å3_per_atom": 17.54, "magnetic_order": "ferromagnetic", "kind_of_order_is_decided_in_this_method": false, "net_moment_μB_per_formula_unit": 1.0, "band_gap_with_spin_orbit_eV": 2.33, "dimensions_of_bonding": 3, "is_polar": false, "nearest_neighbours_Å": {"P–O": 1.48, "U–O": 2.14, "Tl–O": 3.23}, "neighbours": {"Tl": "12 O (6 at 3.23 and 6 at 3.29 Å)", "U": "6 O at 2.14 Å [UO₆ octahedron]", "P": "4 O (1 at 1.48 and 3 at 1.56 Å)", "O1": "1 P at 1.48 Å and 3 Tl at 3.23 Å", "O2": "1 P at 1.56 Å, 1 U at 2.14 Å and 1 Tl at 3.29 Å"}, "lowest_mixture_of_other_formulas": [{"formula": "UO(PO4)", "space_group": "C2/c", "share_of_atoms": 0.583, "formation_energy_eV_per_atom": -3.037, "structure_is_by_analogy": true}, {"formula": "TlPO3", "space_group": "P-42_1c", "share_of_atoms": 0.417, "formation_energy_eV_per_atom": -2.075, "structure_is_from": "the Materials Project"}], "energy_above_that_mixture_meV_per_atom": 15}, "structure": {"cell": {"a": 5.453, "c": 8.173}, "sites": [["Tl", "1a", 0, 0, 0], ["U", "1b", 0, 0, 0.5], ["P", "2d", "1/3", "2/3", 0.2678], ["O", "2d", "1/3", "2/3", 0.0871], ["O", "6i", 0.1815, 0.8185, 0.3437]], "relaxed_in": "r²SCAN+U (U = 1 eV on uranium)", "before_relaxation": {"source": "a guess, made by putting other elements into another crystal's structure, and relaxing or resizing it with learned potentials", "space_group": "P-3m1", "cell": {"a": 5.479, "c": 8.474}, "sites": [["Tl", "1a", 0, 0, 0], ["U", "1b", 0, 0, 0.5], ["P", "2d", "1/3", "2/3", 0.2797], ["O", "2d", "1/3", "2/3", 0.1054], ["O", "6i", 0.1822, 0.8178, 0.3519]]}}, "notes_on_the_results": {"notes": ["Another state ties with parallel spins, which are shown by convention.", "The lowest orders that were compared lie within 1 meV per magnetic atom of each other, so in this method the crystal would order only below about 10 K, if at all, unless other pairs of spins couple more strongly.", "Through its 12 O, Tl shares faces with 2 U, and edges with 6 Tl and 6 P. Through its 6 O, U shares faces with 2 Tl, and corners with 6 P. Through its 4 O, P shares edges with 3 Tl, and corners with 3 U.", "The formation energy is relative to hcp Tl, uranium's fitted energy, black P (measured enthalpies usually start from red P or else from white P, which lies higher) and O₂'s fitted energy.", "The magnetic order is undecided, since the lowest states are too close to rank with confidence.", "The gap depends on the order: in r²SCAN+U and on the same k-points, another state, with opposed spins and no net moment, has a gap that is 0.07 eV wider.", "Occupations of the f shells' natural orbitals, out of 1 for each spin, with U = 1 eV on uranium: U, majority 0.99, 0.21, 0.18 × 2, 0.09 × 2, 0.08 and minority 0.16, 0.14 × 2, 0.09 × 2, 0.08, 0.00. These 5f orbitals are found without spin–orbit coupling, which would mix them, so the real states are combinations of them.", "The electrons with a U may settle in several states, and this is the lowest that a search found in this cell.", "The band gap is direct, at L. Both edges of the gap belong to the majority spin. The valence bands are as high at H, to within 0.01 eV. The conduction bands are as low at M, to within 0.01 eV."]}, "run_times": {"relaxation_and_ground_state": ["The learned potential PET-OMat, first guess at the structure, which DFT may not use (12 atoms): 9 s on 4 vCPUs (AMD EPYC).", "r²SCAN+U single point, 8 runs: from 16 s (12 atoms, 36 k-points, spin-polarised, light settings) to 30 s (24 atoms, 36 k-points, spin-polarised, light settings) on 4 vCPUs (Intel Xeon), summing to 3.2 min.", "r²SCAN+U single point, 2 runs (24 atoms, 36 k-points, spin-polarised, light settings): 11 to 12 s each on 16 vCPUs (AMD EPYC).", "r²SCAN+U search for the lowest filling of the orbitals, 2 runs (12 atoms, 18 k-points, spin-polarised, light settings): 15 to 53 s each on 4 vCPUs (Intel Xeon).", "r²SCAN+U relaxation, 4 runs (spin-polarised): from 14 s (12 atoms, 240 k-points, 2 steps) to 77 s (24 atoms, 144 k-points, 2 steps) on 16 vCPUs (AMD EPYC), summing to 2.3 min.", "r²SCAN+U single point with band energies, 2 runs (12 atoms, 288 k-points, spin-polarised): 11 s (bands at 17 k-points) and 17 s (bands at 40 k-points) on 16 vCPUs (AMD EPYC).", "r²SCAN+U single point with band energies (12 atoms, 36 k-points, bands at 17 k-points, spin-polarised): 37 s on 4 vCPUs (Intel Xeon).", "r²SCAN+U+SOC single point with band energies, 2 runs (12 atoms, 36 k-points): 56 s (bands at 17 k-points) and 2.2 min (with a search for the band edges over many further k-points) on 16 vCPUs.", "Together these used 2.0 vCPU-hours."]}}